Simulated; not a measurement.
{"formula": "C21H14BrClN2", "space_group": "P-1", "property": "point defect", "of": {"defect": "Cl vacancy"}, "method": {"name": "HSE06 supercell at one k-point, with the atoms held where r²SCAN+rVV10 left them after a search in PBEsol, and corrected for its size", "program": "VASP 6.6.1, with our DFT code for the band gap and the permittivities, and pydefect 0.10.1 for the correction", "known_error": "Seven anion vacancies' levels were 0.5 eV from measured ones on average."}, "notes": ["Charges from +3 to −1 were calculated, in a supercell of 156 atoms whose images lie 10.3 Å apart. There, at one mean-value k-point, away from Γ, VASP relaxed eight defect structures with PBEsol, and then, with r²SCAN+rVV10, the best at each charge that the defect held. A relaxation stops, often at its first step in the second functional, once it is predicted to gain under 4 meV more in the first or 8 meV in the second, and that gain is counted. One that runs out of steps may have up to 50 meV left. The size correction (after Kumagai and Oba) uses a static permittivity of 2.6 to 4.2 by axis.", "The remaining notes are on the crystal's structure and ground state.", "In a crystal of molecules, the gap in r²SCAN+rVV10 was typically 35 to 45% narrower than by G₀W₀ in our tests."], "caution": "Some of these results are doubtful; see the notes after them.", "values": {"host_band_gap_eV": 4.02, "stable_charges": [0, -1], "transition_levels": [{"charges": "0/-1", "above_valence_band_eV": 3.42, "below_conduction_band_eV": 0.6}]}, "structure": {"cell": {"a": 5.809, "b": 8.802, "c": 16.182, "alpha": 85.43, "beta": 85.9, "gamma": 87.03}, "sites": [["C", "2i", 0.0049, 0.2645, 0.3325], ["C", "2i", 0.026, 0.6347, 0.2248], ["C", "2i", 0.0442, 0.0752, 0.851], ["C", "2i", 0.0648, 0.6368, 0.7327], ["C", "2i", 0.1664, 0.8447, 0.1353], ["C", "2i", 0.1757, 0.3395, 0.3689], ["C", "2i", 0.1865, 0.2877, 0.762], ["C", "2i", 0.19, 0.6022, 0.8778], ["C", "2i", 0.2029, 0.6991, 0.1734], ["C", "2i", 0.2205, 0.142, 0.8], ["C", "2i", 0.2253, 0.6608, 0.7952], ["C", "2i", 0.2276, 0.1691, 0.4968], ["C", "2i", 0.3092, 0.2844, 0.4392], ["C", "2i", 0.3352, 0.6365, 0.9375], ["C", "2i", 0.3536, 0.1161, 0.5635], ["C", "2i", 0.352, 0.7053, 0.4825], ["C", "2i", 0.413, 0.7529, 0.7735], ["C", "2i", 0.4392, 0.2132, 0.1676], ["C", "2i", 0.4362, 0.8213, 0.4272], ["C", "2i", 0.4813, 0.2709, 0.0858], ["C", "2i", 0.4795, 0.6538, 0.5493], ["H", "2i", 0.0509, 0.8496, 0.6519], ["H", "2i", 0.0446, 0.5322, 0.8965], ["H", "2i", 0.0719, 0.9614, 0.8807], ["H", "2i", 0.0626, 0.1214, 0.4896], ["H", "2i", 0.1906, 0.6555, 0.4728], ["H", "2i", 0.3028, 0.8957, 0.0947], ["H", "2i", 0.3031, 0.5937, 1.0017], ["H", "2i", 0.322, 0.3402, 0.7215], ["H", "2i", 0.2911, 0.0265, 0.6079], ["H", "2i", 0.2942, 0.1422, 0.1853], ["H", "2i", 0.3671, 0.636, 0.1644], ["H", "2i", 0.3851, 0.0808, 0.7896], ["H", "2i", 0.4154, 0.564, 0.5932], ["H", "2i", 0.4448, 0.7981, 0.7097], ["N", "2i", 0.0638, 0.4891, 0.2677], ["N", "2i", 0.2101, 0.4768, 0.3294], ["Br", "2i", 0.2896, 0.2184, 0.0029], ["Cl", "2i", 0.2735, 0.8916, 0.3454]], "relaxed_in": "r²SCAN+rVV10", "starting_structure": "a measured one from the Crystallography Open Database"}, "ground_state": {"method": "r²SCAN+rVV10", "program": "our DFT code", "energy_above_hull_meV_per_atom": 283, "magnetic_order": "none"}, "notes_on_the_results": {"notes": ["VASP then ran HSE06 on two of the defect's structures and on the perfect cell, with the atoms held. Those are the states that were stable in r²SCAN or might become so, and the hybrid hasn't tested any other charge. The valence-band top is the perfect cell's highest level, moved by r²SCAN's step from its k-point to the true top, and the gap of 4.0 eV is HSE06's by our DFT code.", "As the Fermi level rises through the gap, the defect's charge goes from 0 to −1. (0/−1) lies 3.42 eV above the valence-band top and 0.60 eV below the conduction-band bottom. No positive state was found to be stable in the gap.", "Counting from the valence-band top, the study from r²SCAN+rVV10's energies, in the same gap, has (0/−1) at 3.38 eV.", "At a charge of 0, with one unpaired electron and 75% of the atoms' spin on one C, its nearest C (at first 1.74 Å away) moves about 0.05 Å outwards. At a charge of −1, its nearest C (at first 1.74 Å away) moves about 0.2 Å inwards.", "HSE06 often makes so wide a gap too narrow, by a few tenths of an eV or, in the widest, by over 2 eV, so levels may lie further from one edge or both than is given, and one just inside the true gap may be missed.", "The remaining notes are on the crystal's structure and ground state.", "Its volume ends 7% smaller than in the measured structure from which it began. The calculation leaves out thermal and zero-point expansion."]}, "run_times": {"this_property": ["Our DFT code, r²SCAN single point, 2 runs (78 atoms): 12 s (12 k-points) and 40 s (56 k-points) on 16 vCPUs (Intel Xeon).", "Our DFT code, r²SCAN single point with band energies, 4 runs (78 atoms): from 16 s (24 k-points, bands at 4 k-points) to 74 s (12 k-points, bands at 59 k-points) on 16 vCPUs (Intel Xeon), summing to 2.6 min.", "Our DFT code, HSE06 single point with band energies (78 atoms, 8 k-points, bands at 4 k-points): 5.5 min on 32 vCPUs (Intel Xeon).", "Our DFT code, r²SCAN DFPT Γ-point phonons, permittivity and Born charges with their ground state (78 atoms, 12 k-points, further k-points of its own for the field's response): 4.8 min on 16 vCPUs (Intel Xeon).", "pydefect, finite-size charge corrections, 8 runs: 2 to 4 s each on 4 vCPUs, summing to 20 s.", "Its runs, timed or not, include those on the perfect crystal, and the semilocal search for the defect's structures."]}}